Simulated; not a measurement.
{"formula": "Hf2Ge0.75Si0.25", "space_group": "I4/mcm", "property": "random alloy", "of": {"alloy": "Hf2Ge1-xSix", "x": 0.25}, "method": {"name": "r²SCAN on a special quasirandom cell of 60 atoms, at 0 K and without the entropy of mixing", "program": "The DFT code, and icet 4.0 for the arrangement", "known_error": "We have no test on such alloys, and in our tests on eight alloys of two metals, the mixing energy missed the measured or fitted one by 17 meV per atom on average, and by 48 in Cu–Au."}, "notes": ["Neither end member was found to have moments, and the cell was calculated without spin.", "The distances are means over each shared site's 10 nearest atoms.", "The formation energy is relative to hcp Hf, diamond Ge and diamond Si."], "values": {"mixing_energy_meV_per_atom": 0.7, "interaction_parameter_eV_per_shared_site": 0.012, "formation_energy_eV_per_atom": -0.735, "density_g_per_cm3": 12.17, "volume_Å3_per_atom": 19.03, "volume_above_vegards_law_percent": 0.0, "mean_nearest_neighbour_distances_Å": {"Hf–Ge": 2.82, "Hf–Si": 2.8, "Ge–Ge": 2.65, "Ge–Si": 2.61, "Si–Si": 2.55}}, "structure": {"cell": {"a": 6.593, "c": 5.253}, "sites": [["Hf", "8h", 0.1556, 0.6556, 0], [{"Ge": 0.75, "Si": 0.25}, "4a", 0, 0, 0.25]], "relaxed_in": "r²SCAN", "starting_structure": "one between the relaxed Hf2Ge and Hf2Si, both begun in the structure of Hf2Ge, which is a calculated one from the Materials Project"}, "ground_state": {"method": "r²SCAN", "program": "dft", "energy_above_hull_meV_per_atom": 1}, "notes_on_the_results": {"notes": ["The mixing energy takes the end members on the cell's own k-points, and would be −0.3 meV per atom with them on their usual meshes. In our tests on small cells of metals, the k-points left errors of up to 4 meV per atom in the mixing energy.", "The structure is the supercell's average, in Hf2Ge's symmetry, and the atoms lie up to 0.04 Å from its sites. A learned potential took the relaxation's first steps, and DFT finished it."]}, "run_times": {"this_property": ["r²SCAN single point, 5 runs (6 atoms): from 4 s (96 k-points, spin-polarised) to 35 s (768 k-points) on 4 vCPUs, summing to 60 s.", "r²SCAN relaxation (6 atoms, 7×7×7 k-mesh, 5 steps): 7 s on 4 vCPUs (Intel Xeon 6975P-C).", "r²SCAN relaxation (6 atoms, 768 k-points, 4 steps): 7 s on 16 vCPUs (AMD EPYC).", "r²SCAN single point with band energies (6 atoms, 360 k-points, bands at 216 k-points): 22 s on 4 vCPUs (Intel Xeon Platinum 8259CL).", "r²SCAN single point with density of states (6 atoms, 6×6×6 k-mesh, 12×12×12 k-mesh for the density of states): 20 s on 4 vCPUs (Intel Xeon Platinum 8488C).", "r²SCAN+SOC single point with density of states (6 atoms, 6×6×6 k-mesh, 12×12×12 k-mesh for the density of states): 34 s on 4 vCPUs (AMD EPYC).", "The learned potential PET-MAD, first guess at the structure, which DFT may not use (6 atoms): 13 s on 4 vCPUs (AMD EPYC).", "r²SCAN single point, 7 runs (6 atoms): from 8 s (7×7×7 k-mesh, light settings) to 77 s (1,000 k-points) on 4 vCPUs, summing to 3.0 min.", "r²SCAN single point (60 atoms, 100 k-points): 11 min on 16 vCPUs (Intel Xeon).", "r²SCAN relaxation (6 atoms, 7×7×7 k-mesh, 5 steps): 16 s on 4 vCPUs (Intel Xeon).", "r²SCAN relaxation (60 atoms, 48 k-points, 4 steps): 8.0 min on 16 vCPUs (Intel Xeon).", "r²SCAN single point with band energies (6 atoms, 8×8×8 k-mesh, bands at 216 k-points): 27 s on 4 vCPUs (Intel Xeon).", "The learned potential PET-MAD, relaxations of the shaken end members, with the choice of their supercell, 2 runs: 23 s (60 atoms) and 27 s (96 atoms) on 4 vCPUs (AMD EPYC).", "HSE06 single point with band energies, 2 runs (6 atoms, bands at 7 k-points): 24 s (5×5×5 k-mesh) and 34 s (6×6×6 k-mesh) on 16 vCPUs (Intel Xeon).", "icet and the learned potential PET-MAD, search for a special quasirandom structure, and its relaxation to start DFT from (60 atoms): 22 s on 4 vCPUs (AMD EPYC).", "Together these used 5.7 vCPU-hours.", "Of these, the runs added for a random alloy's supercell (methods run: r²SCAN, a learned potential, HSE06) used 5.7 vCPU-hours.", "A calculation may also rest on runs that weren't added for it.", "Its runs, timed or not, include those on its pure end members."]}}